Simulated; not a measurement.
{"formula": "Ba2NdMoO6", "space_group": "C2/m", "property": "band gap", "method": {"name": "HSE06, without phonons or spin–orbit coupling", "program": "our DFT code", "known_error": "In our one test on a magnet of a 4d or 5d metal HSE06's gap was about 2 eV wider than the measured one, and in 44 magnetic insulators of 3d metals it missed by 0.7 eV on average."}, "notes": ["Whether the gap is direct is judged in the zone of the magnetic cell, which is twice as large as the crystal's primitive cell and folds its bands.", "Real 4f levels can lie within the gap, and absorb light below it.", "An atomic sphere holds only a third to three quarters of a 4d or 5d ion's spin.", "The remaining notes are on the crystal's structure and ground state.", "A measured crystal that otherwise matches it is reported with a distortion to a lower symmetry, which the calculated one lacks.", "Nd is calculated as trivalent, with its 4f electrons held in the core, so their moment and levels are left out. Its PAW file is pslibrary's, regenerated with an added f projector that was set by agreement with VASP.", "The gap in r²SCAN+U may be too narrow, but a U on Mo or W can also open a gap in a crystal that is really a metal.", "r²SCAN+U can choose the wrong magnetic order, or give one to a crystal that really has none.", "A U can give moments to a compound with one d electron that really has none, as it does the metal SrVO₃, and VO₂, whose ions really pair.", "With a U, an order of the d orbitals can distort a crystal far more than it really does."], "caution": "Some of these results are doubtful; see the notes after them.", "values": {"band_gap_eV": 1.26, "gap_type": "indirect", "least_direct_gap_eV": 1.31, "sizes_of_the_largest_moments_within_atomic_spheres_μB": {"Mo": 0.5}}, "structure": {"cell": {"a": 8.408, "b": 8.701, "c": 5.994, "beta": 134.44}, "sites": [["Ba", "4g", 0, 0.2523, 0], ["Nd", "2c", 0, 0, 0.5], ["Mo", "2d", 0, 0.5, 0.5], ["O", "4h", 0, 0.2675, 0.5], ["O", "4i", 0.2328, 0, 0.4121], ["O", "4i", 0.3131, 0, 0.037]], "relaxed_in": "r²SCAN+U (U = 2.7 eV on Mo)", "starting_structure": "a calculated one from the Materials Project"}, "ground_state": {"method": "r²SCAN+U", "program": "our DFT code", "energy_above_hull_meV_per_atom": 5, "band_gap_eV": 0.96, "magnetic_order_without_4f_moments": "antiferromagnetic"}, "notes_on_the_results": {"notes": ["HSE06 can hold up moments and open a false gap in a compound of a 4d or 5d metal that is really a metal, as many ruthenates and molybdates are.", "The remaining notes are on the crystal's structure and ground state.", "The crystal's relaxation began in space group I4/m with 10 atoms in the primitive cell, and didn't keep that symmetry."]}, "run_times": {"this_property": ["Our DFT code, HSE06 single point with band energies, 2 runs (20 atoms, 30 k-points, bands at 4 k-points, spin-polarised): 7.3 to 7.4 min each on 16 vCPUs (AMD EPYC).", "Our DFT code, PBEsol+U single point, 2 runs (20 atoms, 8 k-points, spin-polarised): 12 to 16 s each on 4 vCPUs (AMD EPYC).", "Our DFT code, PBEsol+U search for the lowest filling of the orbitals (20 atoms, 8 k-points, spin-polarised, light settings): 85 s on 4 vCPUs (AMD EPYC).", "Together these used 4.0 vCPU-hours."]}}